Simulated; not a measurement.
{"material": "A free film of polar orthorhombic (Pca2₁) Hf0.5Zr0.5O2 with (111) faces, 10 layers of cations thick, at its crystal's own lattice, with 1 × (OH⁻ added on the polarisation's positive face and H⁺ added on its negative one) in the cell", "series": ["A free film of polar orthorhombic (Pca2₁) Hf0.5Zr0.5O2 with (111) faces, at its crystal's own lattice, with 1 × (OH⁻ added on the polarisation's positive face and H⁺ added on its negative one) in the cell. What changes is the thickness.", "A free film of polar orthorhombic (Pca2₁) Hf0.5Zr0.5O2 with (111) faces, 10 layers of cations thick, at its crystal's own lattice. What changes is what cancels the polarisation's bound charge.", "A free film of a compound in the phase polar orthorhombic (Pca2₁) with (111) faces, 10 layers of cations thick, at its crystal's own lattice, with 1 × (OH⁻ added on the polarisation's positive face and H⁺ added on its negative one) in the cell. What changes is the compound."], "method": "Plane-wave PAW DFT in VASP 6.6.1, with static nuclei and a 600 eV cutoff, on a neutral periodic film of Zr20Hf20O81H2 with 14 Å of vacuum and a dipole correction. It was cut from the crystal's r²SCAN+rVV10 structure (indexed on a cell of 5.248, 5.039 and 5.061 Å at 90.0°, 90.2° and 90.0°), with a face of 7.142 × 7.275 Å at 60.9°. Hf and Zr fill alternate planes, which cross the film. Energies are on a 1×2 k-mesh that is shifted off Γ. Levels are on a 2×2 one with Γ, which can miss a band's edge, and so are HSE06's energies, as differences from r²SCAN+rVV10's. One-shot HSE06 is HSE06's energy and levels on r²SCAN+rVV10's orbitals, without self-consistency. There is no vibrational energy, substrate or electrode. The learned potential PET-MAD, with an electrostatic term of ours, relaxed 792 arrangements of a face on 1 cut of the crystal, with the inside held, and then 48 whole films. It also relaxed 2 starts made from the forms that like films take at another thickness or strain, in a smaller cell or in a like compound, or from its own with Hf and Zr exchanged. With steps from PET-MAD, r²SCAN+rVV10 relaxed 4 structures, and this is the lowest that keeps the phase. The others ended +0.03, +0.09 and +0.20 eV from it. No larger cell was searched, and no other phase unless this film or a like one fell into it. Every atom was free, with no symmetry. The other functionals' values are single points on that structure and on its crystal's. By our own marks, a film keeps its phase if at most a twentieth of its middle layers' bonds break, as few are new, and as vectors they lie within 0.35 Å of the crystal's on average. A bond that moves by over 1.2 Å counts as broken.", "known_errors": ["We have no measured energy for this sort of ending.", "The crystals' ionisation energies in HSE06, one-shot or self-consistent, against 9 from photoemission on oxides and GaN: 7% off on average (our mark is 10%), and 3 are too large in size; the changes between them are 71% off (mark 50%), and 24 of 27 go the right way. This missed our marks.", "A search with twice the effort, from another seed, found a lower form, by over 0.02 J/m², in 3 of 34 films with an ending or moved ions that keep their phase. The largest gain was 0.09 J/m², or 8% of their mean surface energy.", "The records give the forms so found, but a film with no such start may have missed as much.", "With hydrogen on the faces, the levels depend on which of several nearly tied arrangements is lowest. In 33 of our first 94 watered films with several forms, those within 0.1 eV of each other differed by over 0.5 eV in the vacuum's step, and by up to 1.9 eV, or 30% of an ionisation energy.", "In PBEsol, Quantum ESPRESSO's energies for each area differ from VASP's by 1.1% on average, in 82 of our bare films.", "On average over the 306 of our bare Hf0.5Zr0.5O2 films that had both, one-shot HSE06 differs from self-consistent HSE06 by 0.2% in the energy for each area, +0.05 eV (+0.6%) in the ionisation energy and +0.13 eV (+2.4%) in the gap."], "thickness_at_the_crystal's_density_nm": 2.95, "r²SCAN+rVV10_phase": "Of the 137 bonds that its middle has as cut, it has broken 0, and it has made 0 new. As vectors they lie 0.02 Å from the crystal's. The coordination there is 6.8. So it keeps its phase.", "energies": {"about": "The film's energy over that of its crystal and the gases, for the area of its two faces, so it's their mean. The cell takes up 1 H2O, as free molecules at 0 K.", "surface_energy_J_per_m2": {"r²SCAN+rVV10": 1.228, "r²SCAN": 1.015, "PBEsol": 0.967, "LDA": 1.138, "one-shot HSE06": 0.951, "spread_as_percent_of_the_main_value": 23}, "the_compound's_usual_phase": "monoclinic (P2₁/c)", "the_film's_energy_over_that_phase's_crystal_and_the_gases_meV_per_cation": {"r²SCAN+rVV10": 212.6, "r²SCAN": 198.4, "PBEsol": 192.2, "LDA": 204.5, "one-shot HSE06": 200.9}, "its_own_crystal's_part_of_that_meV_per_cation": {"r²SCAN+rVV10": 38.7, "r²SCAN": 54.6, "PBEsol": 55.2, "LDA": 43.3, "one-shot HSE06": 66.1}, "energy_of_the_change_from_the_bare_film_eV": {"for": "each pair of charges", "r²SCAN+rVV10": -3.344, "r²SCAN": -3.074, "PBEsol": -3.005, "LDA": -3.432, "one-shot HSE06": -2.695, "methods_agree_on_the_sign": "yes"}}, "r²SCAN+rVV10_stress": {"about": "The film's stress beyond its crystal's, as the mean of its two faces. It's positive where a face would shrink, and x is along the cell's first axis.", "surface_stress_N_per_m": {"xx": 5.6, "yy": 3.05, "xy": 0.15}}, "r²SCAN+rVV10_polarisation": {"the_crystal's_bound_charge_by_formal_charges": "0.87 e on each face of the cell (31 μC/cm²), positive on the bottom", "opposite_charge_of_the_moved_ions_e": 1, "cations'_mean_shift_against_the_anions_along_x_y_and_the_normal_A": {"in_the_crystal": [0.204, -0.127, -0.16], "in_the_film's_middle": [0.205, -0.129, -0.178]}, "about_that_shift": "The film's is the crystal's, plus the mean change in each middle cation's offset from the centre of the 8 anions that are its nearest in the unstrained crystal.", "that_shift_in_the_middle_along_the_crystal's_as_percent_of_it": 104}, "levels_eV": {"the_top's_vacuum_over_the_bottom's": {"r²SCAN+rVV10": -0.94, "r²SCAN": -0.94, "PBEsol": -0.84, "LDA": -0.83}, "about_the_edges": "Against the vacuum beside each face. The film's own edges are its last filled and first empty levels, wherever in the film they lie. The crystal's edges are those of the bulk, placed by the mean potential at the middle layers' cations, so they leave out surface states and confinement.", "the_film's_own_edges": {"r²SCAN+rVV10": {"top": {"ionisation_energy": 5.63, "electron_affinity": 1.89}, "bottom": {"ionisation_energy": 6.57, "electron_affinity": 2.83}, "gap": 3.74}, "one-shot HSE06": {"top": {"ionisation_energy": 6.4, "electron_affinity": 1.41}, "bottom": {"ionisation_energy": 7.34, "electron_affinity": 2.35}, "gap": 4.99}}, "the_crystal's_edges": {"r²SCAN+rVV10": {"top": {"ionisation_energy": 6.22, "electron_affinity": 1.67}, "bottom": {"ionisation_energy": 7.17, "electron_affinity": 2.62}, "gap": 4.55}, "one-shot HSE06": {"top": {"ionisation_energy": 6.97, "electron_affinity": 1.19}, "bottom": {"ionisation_energy": 7.91, "electron_affinity": 2.14}, "gap": 5.78}}, "change_in_the_crystal's_ionisation_energy_from_the_bare_film_as_the_faces'_mean": {"r²SCAN+rVV10": -0.61, "one-shot HSE06": -0.61, "methods_agree_on_the_sign": "yes"}}, "r²SCAN+rVV10_structure": {"about": "Coordinations are Hoppe's effective ones, with their weighted bond lengths. An anion's charge is Bader's, with its hydrogens'. A face's anions are those down to 1.2 Å under its outer layer of cations.", "space_group_within_0.05_A": "P1", "its_cut_leaves_two_like_faces": false, "the_crystal": {"coordination": 6.8, "bond_A": 2.139, "bader_charge_e": 2.67, "anions": ["4 O on 3 cations at 2.11 Å, -1.33 e", "4 O on 4 cations at 2.18 Å, -1.35 e"]}, "layers_of_cations_from_the_top": {"coordination": [5.9, 6.8, 6.8, 6.8, 6.8, 6.8, 6.8, 6.8, 6.7, 6.0], "bond_A": [2.119, 2.139, 2.139, 2.14, 2.14, 2.14, 2.14, 2.14, 2.139, 2.14], "bader_charge_e": [2.65, 2.68, 2.67, 2.67, 2.67, 2.67, 2.67, 2.67, 2.67, 2.65]}, "spacings_between_them_A": [2.937, 2.953, 2.948, 2.948, 2.947, 2.948, 2.947, 2.942, 2.96], "their_changes_from_the_crystal's_percent": [-0.4, 0.1, 0.0, 0.0, 0.0, 0.0, -0.1, -0.2, 0.4], "each_face's_anions_and_any_foreign_ones_inside": {"top": ["1 O on 2 cations at 2.00 Å, -1.27 e", "4 O on 3 cations at 2.15 Å, -1.34 e", "2 O on 4 cations at 2.18 Å, -1.33 e", "1 OH on 2 cations at 2.20 Å, -0.71 e"], "bottom": ["1 O on 2 cations at 2.02 Å, -1.28 e", "4 O on 3 cations at 2.18 Å, -1.33 e", "2 O on 4 cations at 2.19 Å, -1.35 e", "1 OH on 2 cations at 2.26 Å, -0.69 e"]}, "cell_A": [[7.142, 0.0, 0.0], [3.541, 6.355, 0.0], [0.0, 0.0, 44.6]], "fractional_positions": {"H": "0.9886 0.9010 0.8430; 0.3840 0.8427 0.1570", "O": "0.9460 0.8547 0.8255; 0.4391 0.5594 0.8174; 0.0113 0.4508 0.8125; 0.4985 0.9228 0.8111; 0.8409 0.2324 0.8013; 0.3742 0.2735 0.7840; 0.8346 0.7706 0.7764; 0.2085 0.8615 0.7750; 0.6319 0.5434 0.7578; 0.1011 0.2412 0.7509; 0.6898 0.1318 0.7484; 0.1783 0.5805 0.7456; 0.5018 0.9283 0.7339; 0.0338 0.9497 0.7177; 0.4970 0.4491 0.7109; 0.8784 0.5394 0.7084; 0.2862 0.2267 0.6913; 0.7546 0.9315 0.6853; 0.3505 0.8142 0.6828; 0.8379 0.2646 0.6792; 0.1612 0.6110 0.6678; 0.6949 0.6313 0.6517; 0.1553 0.1288 0.6444; 0.5338 0.2262 0.6423; 0.9442 0.9081 0.6254; 0.4133 0.6164 0.6193; 0.0116 0.4960 0.6166; 0.4982 0.9475 0.6131; 0.8209 0.2941 0.6017; 0.3547 0.3150 0.5855; 0.8153 0.8113 0.5783; 0.1930 0.9091 0.5762; 0.6031 0.5913 0.5594; 0.0730 0.2994 0.5531; 0.6715 0.1786 0.5506; 0.1576 0.6306 0.5469; 0.4803 0.9771 0.5357; 0.0143 0.9980 0.5194; 0.4750 0.4942 0.5122; 0.8520 0.5923 0.5101; 0.2626 0.2743 0.4933; 0.7323 0.9827 0.4871; 0.3311 0.8616 0.4845; 0.8172 0.3136 0.4809; 0.1398 0.6601 0.4696; 0.6738 0.6811 0.4533; 0.1345 0.1771 0.4461; 0.5113 0.2755 0.4440; 0.9218 0.9571 0.4272; 0.3917 0.6656 0.4210; 0.9906 0.5444 0.4184; 0.4765 0.9967 0.4148; 0.7992 0.3431 0.4036; 0.3331 0.3641 0.3871; 0.7940 0.8599 0.3800; 0.1700 0.9586 0.3780; 0.5813 0.6400 0.3612; 0.0504 0.3497 0.3548; 0.6503 0.2272 0.3523; 0.1356 0.6794 0.3487; 0.4579 0.0267 0.3379; 0.9924 0.0476 0.3212; 0.4538 0.5418 0.3141; 0.8248 0.6437 0.3115; 0.2410 0.3220 0.2948; 0.7067 0.0357 0.2892; 0.3134 0.9101 0.2867; 0.7958 0.3628 0.2823; 0.1140 0.7104 0.2739; 0.6528 0.7297 0.2537; 0.1107 0.2264 0.2476; 0.4871 0.3265 0.2449; 0.8872 0.0084 0.2304; 0.3398 0.7397 0.2266; 0.9795 0.5906 0.2197; 0.4475 0.0493 0.2165; 0.7592 0.4103 0.2021; 0.3146 0.4006 0.1854; 0.7733 0.9010 0.1818; 0.0776 0.0561 0.1809; 0.4419 0.7251 0.1706", "Hf": "0.6855 0.5863 0.8002; 0.6887 0.0589 0.7950; 0.3674 0.2635 0.7332; 0.3511 0.7522 0.7321; 0.0276 0.9427 0.6675; 0.0154 0.4308 0.6648; 0.6871 0.6261 0.6014; 0.6748 0.1141 0.5990; 0.3472 0.3090 0.5353; 0.3345 0.7970 0.5328; 0.0066 0.9920 0.4692; 0.9940 0.4800 0.4667; 0.6660 0.6749 0.4032; 0.6533 0.1630 0.4006; 0.3257 0.3573 0.3370; 0.3130 0.8459 0.3346; 0.9860 0.0382 0.2712; 0.9712 0.5318 0.2682; 0.6426 0.7329 0.2048; 0.6337 0.2044 0.2024", "Zr": "0.1782 0.6051 0.7953; 0.1745 0.1350 0.7943; 0.8469 0.8002 0.7294; 0.8338 0.2929 0.7267; 0.5033 0.4873 0.6632; 0.4942 0.9749 0.6611; 0.1644 0.1691 0.5970; 0.1536 0.6585 0.5948; 0.8240 0.8522 0.5309; 0.8132 0.3413 0.5287; 0.4836 0.5352 0.4648; 0.4727 0.0246 0.4627; 0.1428 0.2183 0.3987; 0.1322 0.7072 0.3966; 0.8029 0.9004 0.3328; 0.7914 0.3901 0.3303; 0.4593 0.5839 0.2669; 0.4518 0.0734 0.2647; 0.1223 0.2735 0.2022; 0.1230 0.7721 0.1960"}}, "run_times": ["a crystal's r²SCAN+rVV10 relaxation in VASP, with steps from PET-MAD, 2 runs (12 atoms): 255 to 281 s each on 16 vCPUs (AMD EPYC, Intel Xeon).", "a search of the faces with the learned potential PET-MAD, 5 runs (120 to 123 atoms): 353 to 670 s each on 16 vCPUs (AMD EPYC, Intel Xeon).", "a film's r²SCAN+rVV10 relaxation in VASP, with steps from PET-MAD, 15 runs (120 to 123 atoms): 892 to 15,457 s each on 32 vCPUs (AMD EPYC, Intel Xeon).", "relaxations with the learned potential PET-MAD, 4 runs (120 to 123 atoms): 64 to 172 s each on 8 vCPUs (AMD EPYC, Intel Xeon).", "a film's single points in VASP, in r²SCAN+rVV10, r²SCAN, PBEsol and the LDA, with Bader's charges by critic2, 2 runs (120 to 123 atoms): 5,381 to 6,973 s each on 32 vCPUs (AMD EPYC, Intel Xeon).", "a film's one-shot HSE06 single point in VASP, after one in r²SCAN+rVV10, 2 runs (120 to 123 atoms): 8,726 to 9,034 s each on 32 vCPUs (Intel Xeon).", "a crystal's single points in VASP, in r²SCAN+rVV10, r²SCAN, PBEsol and the LDA, with Bader's charges by critic2 (12 atoms): 248 s on 8 vCPUs (AMD EPYC).", "a crystal's one-shot HSE06 single point in VASP, after one in r²SCAN+rVV10, 3 runs (12 atoms): 174 to 248 s each on 8 vCPUs (AMD EPYC).", "a crystal's single points in VASP, in r²SCAN+rVV10, r²SCAN, PBEsol and the LDA, with Bader's charges by critic2, 2 runs (12 atoms): 169 to 322 s each on 16 vCPUs (AMD EPYC).", "a molecule's r²SCAN+rVV10 relaxation in VASP, and its single points in the other functionals (3 atoms): 457 s on 16 vCPUs (AMD EPYC)."]}